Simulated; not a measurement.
{"subject": "Segregation of O as an interstitial to the (112)[1-10] symmetric tilt boundary of WSi2 (C11b)", "series": ["Guests as interstitials at the (112)[1-10] symmetric tilt boundary of WSi2 (C11b), in which the guest changes", "O as an interstitial at the grain boundaries of WSi2 (C11b), in which the boundary changes"], "method": "Plane-wave PAW r²SCAN, at a cutoff of 540 eV, with no spin–orbit coupling, zero-point energy or entropy. The periodic cell has 168 sites and one guest for every 0.82 nm² of the boundary, 9.1 Å from its images. Its size is fixed, and its second boundary, whose atoms are held, is 14.1 Å away. The learned potential PET-MAD proposed forms at the boundary from 69 starts. r²SCAN relaxed 10 of those forms, mostly the likeliest to be lowest. The perfect crystal, in a cell of 81 sites, was searched likewise. The potential also started the guest on the host's sites, with that atom pushed into a hole or onto the face, and in further holes. Forms that DFT found lower from those are included. Throughout, the perfect crystal included, the guest is an added atom. It may prefer another sort of site, which isn't compared here. A guest beside a vacancy wasn't tried, and a large one may lie lower there. Relaxations ran to 0.015 eV/Å, looser than the program's default, on 5 k-points with a Gaussian smearing of 0.25 eV. Each energy is a single point on 24 k-points, at a smearing of 0.15 eV, with a search for lower electronic states, extrapolated to no smearing. In those the program solves a few k-points and interpolates to the rest, which isn't its default, and the search's trials take a coarser mesh. The other cells' meshes are about as dense. The other methods are such single points on r²SCAN's lowest structures, scaled to their own volume of WSi2: PBEsol (510 eV, lengths × 0.9988) and RPBE (510 eV, lengths × 1.011). Neighbours are an element's atoms up to 1.25 times as far as its nearest. A Bader charge is left out where the program warned that the basins are ill-defined. A segregation energy is a form's energy less that of the guest's lowest form in the perfect crystal, so a negative one means that the boundary binds it. The perfect crystal's lowest form was also relaxed in r²SCAN in a cell of 432 sites. That changes its lowest energy by -0.09 eV in r²SCAN, -0.08 eV in PBEsol and -0.08 eV in RPBE, and the segregation energies count from there. Whether the guest would dissolve or precipitate isn't tested.", "known_errors": "In our tests on 6 cases in conducting compounds, twice the area moved the lowest segregation energy by 0.03 eV on average (3% of the mean size, and at most 0.05 eV), and the change in the work of separation by 0.02 eV on average (2% of the mean size, and at most 0.03 eV). Harder searches on other potentials found a form over 0.05 eV lower, in the bulk or at the boundary, in 1 of 20 random cases, and on the faces in 1 of 20. The wider cells were of NiAl, RuAl and TiN, the searches were in those, ZrN and TaN, and neither had a silicide or an antisite. An added guest in a conducting compound has many forms. In MoSi2 and WSi2 a defect's energy can converge slowly with the cell's size. So a weak binding's sign may differ at a lower coverage. ", "lab_check": "Too few measurements could be compared to pass or fail our segregation energies in conducting compounds. Against the only one, a loosely measured free energy in NiAl, r²SCAN bound the guest too strongly, by 438% of the measured size.", "clean_boundary": {"method": "r²SCAN", "crystal": "C11b", "disorientation_deg": 60.27, "energy_J_m2": 1.663, "excess_volume_A": 0.39, "work_of_separation_J_m2": 3.43, "roomiest_hole_radius_A": 2.3, "roomiest_hole_radius_in_the_bulk_A": 1.74, "repeat_in_coincidence_cells": 1, "found_by": "A search of 8,055 trials on interatomic potentials, ranked by the learned PET-MAD, varied the grains' slide, the boundary's number of atoms and its repeat, at the crystal's composition. r²SCAN relaxed the lowest candidates, and this is the lowest of those that ended soundly, or the simplest that ties with it. Another form lies within 3% of its energy."}, "in_the_perfect_crystal": [{"form": "interstitial", "r²SCAN": {"nearest_site_of_the_clean_cell_A": 1.66, "guest_to_neighbours_A": {"Si": [1.8, 1.8], "W": [2.04, 2.04]}, "guest_Voronoi_volume_A3": 8.8, "largest_move_of_the_host_A": 0.23, "guest_Bader_charge_e": -1.68}}, {"form": "interstitial", "r²SCAN": {"nearest_site_of_the_clean_cell_A": 1.21, "guest_to_neighbours_A": {"Si": [1.59, 1.73], "W": [1.98]}, "guest_Voronoi_volume_A3": 9.4, "largest_move_of_the_host_A": 0.43, "guest_Bader_charge_e": -1.73, "above_the_lowest_eV": 0.15}}], "at_the_boundary": [{"form": "near a site of Si, whose atom it has pushed into a hole, 1.0 Å from the plane", "such_places_per_nm2": 9.75, "r²SCAN": {"site_without_the_guest": {"neighbours": "4 Si at a mean 2.47 Å and 4 W at a mean 2.62 Å", "Voronoi_volume_A3": 14.0}, "guest_to_the_pushed_atom_A": 3.01, "guest_off_that_site_A": 1.07, "guest_to_neighbours_A": {"Si": [1.7, 1.78], "W": [2.05]}, "guest_Voronoi_volume_A3": 12.4, "largest_move_of_the_host_but_for_the_pushed_atom_A": 0.65, "guest_Bader_charge_e": -1.66, "segregation_energy_eV": -2.04}}, {"form": "interstitial, 0.8 Å from the plane", "such_places_per_nm2": 19.51, "r²SCAN": {"nearest_site_of_the_clean_cell_A": 1.45, "guest_to_neighbours_A": {"Si": [1.67], "W": [2.06, 2.07]}, "guest_Voronoi_volume_A3": 11.7, "largest_move_of_the_host_A": 0.23, "guest_Bader_charge_e": -1.52, "segregation_energy_eV": -1.93}}, {"form": "interstitial, on the plane", "such_places_per_nm2": 9.75, "r²SCAN": {"nearest_site_of_the_clean_cell_A": 1.35, "guest_to_neighbours_A": {"Si": [1.67, 1.67], "W": [2.06]}, "guest_Voronoi_volume_A3": 11.5, "largest_move_of_the_host_A": 0.38, "guest_Bader_charge_e": -1.73, "segregation_energy_eV": -1.87}}, {"form": "interstitial, 0.9 Å from the plane", "such_places_per_nm2": 19.51, "r²SCAN": {"nearest_site_of_the_clean_cell_A": 1.54, "guest_to_neighbours_A": {"Si": [1.69, 1.72], "W": [2.04]}, "guest_Voronoi_volume_A3": 12.0, "largest_move_of_the_host_A": 0.33, "guest_Bader_charge_e": -1.66, "segregation_energy_eV": -1.83}}, {"form": "interstitial, 1.4 Å from the plane", "such_places_per_nm2": 9.75, "r²SCAN": {"nearest_site_of_the_clean_cell_A": 1.36, "guest_to_neighbours_A": {"Si": [1.64, 1.76], "W": [2.01]}, "guest_Voronoi_volume_A3": 9.9, "largest_move_of_the_host_A": 0.33, "segregation_energy_eV": -1.77}}, {"form": "interstitial, 1.4 Å from the plane", "such_places_per_nm2": 19.51, "r²SCAN": {"nearest_site_of_the_clean_cell_A": 1.64, "guest_to_neighbours_A": {"Si": [1.8, 1.8], "W": [2.09, 2.09]}, "guest_Voronoi_volume_A3": 10.2, "largest_move_of_the_host_A": 0.34, "guest_Bader_charge_e": -1.65, "segregation_energy_eV": -1.54}}], "lowest_form": {"segregation_energy_eV": {"r²SCAN": -2.04, "PBEsol": -1.89, "RPBE": -1.87}, "agreement": "The methods agree on the sign. In r²SCAN, PBEsol and RPBE the boundary binds the guest. They span 0.17 eV, or 8% of the largest."}, "cohesion": {"method": "The cell is parted at the weakest cut that was found for the clean boundary (others may be as weak) by 13 Å of vacuum, with a dipole correction, and relaxed. The change in the work of separation is the guest's energy on the faces less that in its lowest form at the boundary (Rice and Wang's measure), so a positive one strengthens it and a negative one embrittles it. This is ideal brittle parting, with no plasticity, and it matters only as far as the guest gathers there. r²SCAN relaxed 4 of the potential's forms on the faces.", "lab_check": "Too few measurements could be compared to pass or fail our changes to cohesion in conducting compounds. r²SCAN had the right sign for 0 of 2 guests that mechanical tests find to strengthen NiAl's boundaries, or for 2 of 2 with the guest left where the cut finds it. No other compound was checked.", "with_the_guest_in_its_lowest_form_on_or_just_under_either_face": {"form": "added, 0.7 Å beyond the outermost plane of a face that ends in Si", "r²SCAN": {"guest_to_neighbours_A": {"Si": [1.64], "W": [1.99]}, "largest_move_of_the_host_A": 0.39, "guest_Bader_charge_e": -1.42, "change_in_work_function_eV": 0.09, "segregation_energy_eV": -4.88}, "change_in_work_of_separation_eV_per_guest": {"r²SCAN": -2.84, "PBEsol": -2.74, "RPBE": -2.84}, "at_this_coverage": {"r²SCAN": {"J_m2": -0.55, "percent_of_the_clean_work": -16.2}}, "agreement": "The methods agree on the sign. In r²SCAN, PBEsol and RPBE it lowers the work of separation of the boundary. They span 0.10 eV, or 4% of the largest."}, "with_the_guest_left_where_that_cut_finds_it": {"form": "added, in the outermost plane of a face that ends in Si", "r²SCAN": {"guest_to_neighbours_A": {"Si": [1.75, 1.88], "W": [2.1]}, "largest_move_of_the_host_A": 0.18, "guest_Bader_charge_e": -1.57, "change_in_work_function_eV": 0.0, "segregation_energy_eV": -3.9}, "change_in_work_of_separation_eV_per_guest": {"r²SCAN": -1.86, "PBEsol": -1.84, "RPBE": -1.88}, "at_this_coverage": {"r²SCAN": {"J_m2": -0.36, "percent_of_the_clean_work": -10.6}}, "agreement": "The methods agree on the sign. In r²SCAN, PBEsol and RPBE it lowers the work of this parting, which isn't the easiest. They span 0.04 eV, or 2% of the largest."}}, "structure": {"about": "The lowest form at the boundary, relaxed in r²SCAN, in Å, from the guest outwards. The boundary is normal to z.", "cell": [[9.084, 0.0, 0.0], [4.542, 9.029, 0.0], [0.0, 0.0, 28.266]], "atoms": "O 0.00 0.00 0.00; Si 0.43 -0.60 1.53; Si -1.74 0.27 -0.28; W 0.65 1.46 -1.28; Si 0.57 -0.91 -2.57; Si 2.84 0.35 -0.39; Si -1.83 0.32 2.35; Si 0.36 -2.85 0.91; W -2.01 -2.02 1.11; Si -1.68 -1.96 -1.73; W -1.83 2.58 1.00; W 0.46 1.38 3.17; Si -1.70 2.49 -1.75; W 2.76 -1.96 0.98; W -1.69 0.27 -3.09; W 0.60 -3.23 -1.36; Si 2.72 0.34 2.31; Si 0.55 3.60 -0.16; Si 2.79 -1.96 -1.77; W 2.77 2.57 1.00; Si 0.57 1.39 -3.79; Si 0.44 3.56 2.09; Si -4.05 -0.92 -0.15; Si 2.84 2.54 -1.83; W 2.83 0.25 -3.15; Si 0.56 3.65 -2.60; Si 0.47 -0.88 4.44; Si -1.79 -4.18 -0.40; W 0.47 -3.19 3.23; Si -1.80 -1.99 3.76; Si -4.12 -0.92 2.13; Si -3.98 -0.88 -2.58; Si -1.81 2.51 3.75; Si 2.72 -1.99 3.74; Si 0.56 -3.15 -3.90; Si -1.71 -1.98 -4.44; Si -1.87 -4.23 2.39; W -4.00 -3.12 -1.23; W 0.56 -0.87 -5.13; Si 2.74 2.51 3.75; Si -1.71 2.52 -4.44; W -1.80 0.25 5.08; W 5.08 1.38 -1.26; W -1.70 -4.23 -3.14; Si 2.84 -1.99 -4.45; W 2.74 0.25 5.07; Si 0.47 3.63 4.54; Si 2.83 2.53 -4.46; Si 0.47 1.36 5.73; Si -1.71 0.24 -5.75; W -4.09 -3.15 3.21; W 5.01 1.38 3.22; Si -4.07 -0.89 4.55; Si 5.07 3.56 -0.17; Si -3.98 -3.13 -3.79; W 0.56 3.64 -5.16; Si 2.83 0.24 -5.75; Si 5.02 3.56 2.09; Si 5.10 1.38 -3.80; W -3.97 -0.88 -5.13; Si 0.56 1.38 -6.45; Si 0.47 -3.15 5.81; Si 5.12 3.63 -2.59; W -1.80 -4.26 5.10; Si -1.79 -2.00 6.40; Si -1.79 2.51 6.40; W 0.48 -0.89 7.07; Si 0.55 -3.13 -6.47; Si 2.75 -2.00 6.40; Si -1.72 -4.27 -5.76; Si 2.75 2.51 6.40; Si -6.24 -4.19 -0.40; W -1.72 -2.01 -7.06; Si 5.01 3.64 4.53; W -1.72 2.50 -7.06; Si -4.07 -3.15 5.75; Si 5.01 1.37 5.75; Si 0.55 -0.90 -7.75; W 2.82 -2.01 -7.06; Si -1.79 0.23 7.70; Si -6.30 -4.19 2.36; W 0.48 3.62 7.08; W 2.82 2.50 -7.06; W 5.10 3.63 -5.15; Si 2.75 0.23 7.70; W -6.24 -4.26 -3.14; Si -3.99 -3.13 -6.45; W -4.06 -0.89 7.09; Si 5.10 1.38 -6.45; Si 0.49 1.37 8.39; Si 0.55 3.62 -7.75; Si -1.72 0.24 -8.40; Si -3.99 -0.90 -7.74; Si 2.82 0.24 -8.41; Si 0.49 -3.14 8.41; Si -1.79 -4.28 7.71; W 0.54 1.36 -9.07; W -6.34 -4.26 5.10; W -1.78 -2.02 9.01; W 5.02 3.62 7.09; Si -6.25 -4.27 -5.76; W -1.78 2.49 9.01; Si -1.73 -4.27 -8.41; W 0.54 -3.15 -9.07; W 2.76 -2.02 9.01; Si 0.49 -0.91 9.68; W 2.76 2.49 9.01; Si -4.05 -3.14 8.40; Si 5.03 1.37 8.40; Si 5.09 3.61 -7.75; Si -1.73 -2.02 -9.61; Si -1.73 2.50 -9.61; Si 2.81 -2.02 -9.61; Si 2.81 2.50 -9.61; Si 0.49 3.61 9.69; W -4.00 -3.15 -9.07; Si 0.54 -0.91 -10.40; W 5.09 1.36 -9.07; Si -1.77 0.23 10.35; Si -4.05 -0.91 9.69; Si 2.77 0.23 10.35; Si -6.33 -4.28 7.70; Si 0.54 3.61 -10.40; W -1.73 0.23 -10.95; W 0.50 1.35 11.01; Si -4.00 -0.91 -10.40; W 2.81 0.23 -10.95; Si -6.27 -4.27 -8.41; Si -1.77 -4.28 10.35; W 0.50 -3.16 11.01; Si 5.04 3.61 9.69; Si -1.77 -2.02 11.55; W -1.73 -4.29 -10.95; Si 0.52 1.27 -11.82; Si -1.77 2.49 11.55; Si 2.77 -2.02 11.55; Si 5.08 3.61 -10.40; Si 2.77 2.49 11.55; W -4.04 -3.16 11.01; W 5.04 1.35 11.01; Si 0.52 -3.25 -11.82; Si -1.75 -1.97 -12.04; Si 0.51 -0.91 12.35; Si -1.75 2.54 -12.04; Si 2.79 -1.97 -12.04; Si 2.79 2.54 -12.04; Si -6.31 -4.28 10.35; Si 0.51 3.60 12.35; Si -4.02 -3.25 -11.82; Si 5.07 1.27 -11.82; W -1.76 0.23 12.90; Si -4.03 -0.91 12.35; W 2.78 0.23 12.90; W 0.52 -0.95 -13.16; W -6.28 -4.29 -10.95; W 0.52 3.56 -13.16; W -1.76 -4.29 12.90; W -4.02 -0.95 -13.16; Si 5.05 3.60 12.35; Si 0.52 1.27 13.76; Si 0.52 -3.25 13.76; Si -1.75 -1.97 13.99; Si -1.75 2.54 13.99; Si 2.79 -1.97 13.99; Si 2.79 2.54 13.99; W 5.07 3.56 -13.16; Si -4.02 -3.25 13.76; Si 5.07 1.27 13.76; W -6.30 -4.29 12.90"}, "run_times": ["relaxations with the learned potential PET-MAD, which propose the guest's sites, 4 runs (81 to 168 atoms): 184 to 440 s each on 16 vCPUs (AMD EPYC).", "r²SCAN relaxation, 23 runs (81 to 169 atoms): 77 to 1,107 s each on 8 vCPUs (AMD EPYC, Intel Xeon).", "r²SCAN single point, with a search for lower electronic states, in the DFT code, 5 runs (81 to 82 atoms): 323 to 414 s each on 8 vCPUs (AMD EPYC, Intel Xeon).", "PBEsol stresses of the perfect crystal, for its lattice, in the DFT code (3 atoms): 22 s on 16 vCPUs (AMD EPYC).", "PBEsol single point, with a search for lower electronic states, in the DFT code, 4 runs (81 to 82 atoms): 160 to 275 s each on 8 vCPUs (AMD EPYC, Intel Xeon).", "RPBE stresses of the perfect crystal, for its lattice, in the DFT code (3 atoms): 25 s on 16 vCPUs (AMD EPYC).", "RPBE single point, with a search for lower electronic states, in the DFT code, 4 runs (81 to 82 atoms): 122 to 295 s each on 8 vCPUs (AMD EPYC, Intel Xeon).", "r²SCAN single point, with a search for lower electronic states, in the DFT code, 4 runs (168 to 169 atoms): 42 to 75 s each on one H200.", "r²SCAN single point, with a search for lower electronic states, in the DFT code, 5 runs (169 to 433 atoms): 49 to 78 s each on one H100.", "r²SCAN single point, with a search for lower electronic states, in the DFT code, 3 runs (169 atoms): 763 to 1,610 s each on 16 vCPUs (AMD EPYC, Intel Xeon).", "PBEsol single point, with a search for lower electronic states, in the DFT code, 5 runs (169 to 433 atoms): 27 to 41 s each on one H100.", "PBEsol single point, with a search for lower electronic states, in the DFT code, 2 runs (168 atoms): 31 to 36 s each on one H200.", "RPBE single point, with a search for lower electronic states, in the DFT code, 5 runs (169 to 433 atoms): 27 to 56 s each on one H100.", "RPBE single point, with a search for lower electronic states, in the DFT code, 2 runs (168 atoms): 35 to 36 s each on one H200.", "r²SCAN relaxation, 3 runs (168 to 169 atoms): 16 to 22 s each on one H200.", "r²SCAN relaxation, 5 runs (168 to 433 atoms): 15 to 23 s each on one H100."]}